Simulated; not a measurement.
{"material": "amorphous SiO₂/largely crystalline HfO₂ with an oxide layer of 75% B and 25% Li", "family": "dipole layers between amorphous silica and largely crystalline hafnia", "design": {"dopant": "Li", "codopant": "B", "share": 75}, "added_cations_1e14_per_cm2": {"B": 5.44, "Li": 1.81}, "method": "Learned potentials made this structure. NEP89 quenched the two films, and PET-MAD relaxed them, and then, with every mass set to 25 u, melted the middle of the stack at 5000 K, held it at 3200 K for 4.5 ps, cooled it to 1400 K in 9 ps and then to 100 K, and relaxed it. r²SCAN at 500 eV (PAW, Γ point, dipole correction) then relaxed it for up to 12 steps, towards 0.12 eV/Å. Atoms tagged 0 stayed where the potentials put them, and those tagged 2 moved as one body. The undoped stacks' and crystalline oxides' values were calculated beforehand in the DFT code, with the same PAW files. A threshold shift is the vacuum step of a blank, which is the same stack with a layer of HfO₂, less this stack's.", "check_against_measurements": "This method missed its check: for six elements, differences between mean shifts were 0.32 V off, where 0.25 was allowed and predicting no change gives 0.44. That supports a large change's direction, and not its size. The other quantities are unchecked. No measured shift was compared for B. No measured shift was compared for Li.", "limits": "There is no silicon channel, gate metal or fixed charge, and the layer was put at the interface by hand. The potentials have no explicit long-range electrostatics. PET-MAD's energies favour large dipoles more than r²SCAN's do, so it probably exaggerates differences between layers. The slab's free faces can set its gap. The melt's height is fixed by an assumed volume for each oxide, which the added thickness mostly repeats.", "note": "This is one small glass. Its step scatters from glass to glass by 0.6 to 1.2 V, depending on the layer, so only the mean of many is a prediction. A state's shares are as the DFT code divides it among the atoms, and another division would give other shares.", "zero_of_the_shifts": "The blank only adds HfO₂ to HfO₂, which should shift nothing, yet its vacuum step lies 0.26 ± 0.05 V from that of the stack with no layer, for an unknown cause. So the zero of these shifts is unsure by about that much, and those from the blank were mostly more negative than the measured ones.", "threshold_shift_of_all_cells_V": {"mean": -0.619, "standard_error": 0.096, "cells": 128, "mean_from_the_stack_with_no_layer": -0.355}, "r2SCAN": {"vacuum_step_hafnia_less_silica_eV": -1.182, "slab_gap_eV": 4.578, "highest_filled_state_shares": {"Si": 0.0, "O": 0.94, "Hf": 0.05, "B": 0.0, "Li": 0.01}, "lowest_empty_state_shares": {"Si": 0.0, "O": 0.4, "Hf": 0.6, "B": 0.0, "Li": 0.0}, "threshold_shift_V": -0.73, "largest_force_left_eV_per_angstrom": 0.089, "dopants": {"B": {"effective_coordination_number": 2.99, "oxygen_bond_angstrom": 1.371, "share_of_its_oxygens_on_Si": 0.41, "share_of_its_oxygens_on_Hf": 0.53}, "Li": {"effective_coordination_number": 3.47, "oxygen_bond_angstrom": 1.939, "share_of_its_oxygens_on_Si": 0.0, "share_of_its_oxygens_on_Hf": 0.86}}, "Si_O_Si_bridges": 43, "oxygens_on_one_Si": 10, "O_O_bonds": 0}, "structure_from_the_learned_potentials": {"cell_angstrom": [10.5, 10.5, 28.0], "elements": "Si Si O O O O Si Si O Si Si Si O O Si O O O O O Si Si Si O Si Si O O Si Si O Si O O O O O Si Si O O O O O O O O O O O Si O Si O O O Si O O O Si O O O O O O O O Si Si O O O O O O O O Hf Hf O Hf Hf O O Hf O O Hf Hf O O O Hf O O O O O O O Hf O O Hf Hf Hf Hf O O Hf Hf O O O Hf Hf O O O O O O Hf O O Hf Hf O O O O Hf O O Hf O O O Hf O Hf O O B B Li O O O B O B O O B Li B O O O", "tags": "010100010111011111010101011000001110111100011011101101011010000110011010122222112222222112211212121211111112222112212221112122121212211111221111111111111111111111", "positions_angstrom": [[0.085, 1.847, 6.074], [0.957, 8.056, 9.054], [5.733, 1.923, 8.737], [2.424, 2.069, 11.67], [9.48, 2.924, 5.443], [9.494, 8.159, 6.014], [8.336, 3.964, 6.07], [10.323, 9.536, 11.58], [6.788, 7.422, 5.785], [3.528, 3.212, 11.386], [6.865, 1.008, 9.412], [2.522, 1.772, 15.511], [6.843, 3.628, 5.496], [3.884, 7.242, 11.639], [5.304, 7.439, 10.924], [3.758, 6.136, 13.955], [6.191, 6.077, 11.192], [8.781, 9.982, 11.299], [8.656, 5.58, 5.966], [6.215, 8.666, 11.498], [0.212, 9.227, 6.366], [1.228, 1.69, 12.681], [4.4, 2.756, 8.342], [1.708, 1.273, 14.176], [8.275, 7.118, 6.446], [8.847, 6.751, 9.334], [0.809, 8.923, 10.416], [4.267, 8.167, 5.003], [3.259, 9.254, 5.753], [3.869, 7.798, 8.121], [1.657, 8.867, 5.642], [5.261, 3.991, 5.756], [5.907, 0.935, 13.945], [8.134, 5.341, 9.566], [1.499, 6.628, 12.537], [4.216, 2.88, 5.131], [8.58, 4.242, 14.51], [5.176, 2.358, 13.915], [7.417, 5.046, 10.978], [3.804, 3.217, 9.779], [1.594, 2.156, 5.525], [10.28, 0.24, 5.878], [2.362, 7.375, 8.549], [4.888, 7.801, 9.39], [10.316, 8.34, 12.667], [8.092, 7.309, 8.066], [8.329, 1.515, 8.974], [4.699, 2.848, 12.451], [9.883, 3.29, 10.005], [3.715, 9.208, 7.324], [9.534, 3.415, 11.619], [8.364, 7.735, 10.493], [5.203, 6.975, 5.682], [8.792, 4.865, 11.901], [8.313, 3.641, 7.651], [6.972, 9.884, 9.33], [7.547, 9.13, 10.676], [0.012, 2.103, 7.676], [10.447, 6.771, 9.138], [4.516, 6.73, 7.122], [3.172, 1.799, 5.802], [5.078, 5.465, 5.057], [3.427, 1.845, 7.413], [3.022, 4.699, 11.755], [0.272, 3.057, 12.622], [3.462, 0.288, 5.246], [4.916, 3.97, 7.369], [3.976, 2.299, 15.004], [6.611, 1.228, 11.016], [9.313, 2.744, 8.544], [3.076, 6.129, 12.495], [0.502, 9.185, 7.984], [2.44, 2.522, 19.292], [4.272, 4.24, 21.184], [1.795, 2.485, 22.942], [4.604, 5.99, 22.996], [9.854, 2.482, 22.996], [1.795, 5.987, 22.943], [7.154, 6.167, 14.583], [9.257, 5.938, 17.638], [3.161, 9.487, 21.469], [7.044, 9.488, 22.94], [5.749, 7.736, 22.57], [0.497, 4.232, 22.572], [4.271, 0.738, 21.185], [1.744, 7.737, 20.983], [0.496, 7.733, 22.57], [5.574, 5.738, 19.088], [7.352, 9.126, 15.13], [0.5, 0.733, 22.572], [8.412, 9.486, 21.469], [8.2, 2.488, 19.318], [2.784, 6.089, 19.4], [9.524, 0.734, 21.184], [1.642, 0.763, 18.758], [6.994, 7.733, 20.983], [0.105, 1.4, 17.808], [1.795, 9.485, 22.942], [9.956, 7.999, 17.89], [7.046, 5.988, 22.943], [7.91, 0.746, 17.391], [5.625, 9.418, 19.017], [6.664, 4.117, 18.966], [4.386, 8.533, 15.389], [8.151, 2.158, 15.395], [1.404, 7.761, 18.903], [1.635, 4.418, 18.867], [3.16, 5.989, 21.469], [5.746, 0.736, 22.571], [4.603, 9.486, 22.996], [7.042, 2.485, 22.941], [6.305, 7.598, 15.635], [6.907, 0.431, 15.575], [9.854, 5.984, 22.994], [1.744, 4.236, 20.986], [5.096, 7.538, 17.431], [8.411, 2.483, 21.47], [8.411, 5.984, 21.469], [4.601, 2.489, 22.997], [2.614, 0.701, 16.777], [5.599, 2.448, 18.815], [0.293, 9.592, 19.243], [9.522, 4.232, 21.185], [10.412, 4.085, 17.684], [3.161, 2.488, 21.469], [6.994, 0.735, 20.985], [9.385, 6.079, 15.579], [5.746, 4.237, 22.572], [9.051, 2.512, 17.446], [6.991, 4.238, 20.986], [7.833, 4.282, 17.34], [1.744, 0.738, 20.984], [9.522, 7.735, 21.182], [6.569, 7.492, 18.919], [8.133, 5.991, 19.383], [0.359, 6.048, 18.984], [6.571, 0.735, 18.848], [2.901, 9.561, 19.159], [4.272, 7.738, 21.182], [9.854, 9.484, 22.996], [4.139, 9.334, 17.452], [7.537, 7.194, 17.19], [2.76, 7.298, 15.275], [2.43, 7.957, 17.182], [0.488, 0.411, 12.08], [0.958, 7.759, 13.121], [9.612, 9.019, 18.748], [4.066, 5.982, 18.084], [2.921, 4.608, 17.275], [1.668, 5.511, 15.495], [1.705, 3.167, 15.812], [8.334, 5.578, 14.875], [6.342, 3.42, 14.392], [7.221, 2.377, 11.392], [8.362, 9.261, 19.268], [8.402, 2.32, 12.068], [7.654, 3.26, 14.731], [0.101, 4.669, 14.709], [2.145, 4.436, 16.162], [5.44, 0.298, 16.914], [1.576, 8.336, 14.185], [6.747, 3.574, 10.905]]}, "structure_after_r2SCAN": {"cell_angstrom": [10.5, 10.5, 28.0], "elements": "Si Si O O O O Si Si O Si Si Si O O Si O O O O O Si Si Si O Si Si O O Si Si O Si O O O O O Si Si O O O O O O O O O O O Si O Si O O O Si O O O Si O O O O O O O O Si Si O O O O O O O O Hf Hf O Hf Hf O O Hf O O Hf Hf O O O Hf O O O O O O O Hf O O Hf Hf Hf Hf O O Hf Hf O O O Hf Hf O O O O O O Hf O O Hf Hf O O O O Hf O O Hf O O O Hf O Hf O O B B Li O O O B O B O O B Li B O O O", "tags": "010100010111011111010101011000001110111100011011101101011010000110011010122222112222222112211212121211111112222112212221112122121212211111221111111111111111111111", "positions_angstrom": [[0.085, 1.847, 6.074], [0.965, 8.071, 9.066], [5.733, 1.923, 8.737], [2.381, 2.155, 11.641], [9.48, 2.924, 5.443], [9.494, 8.159, 6.014], [8.336, 3.964, 6.07], [10.325, 9.589, 11.564], [6.788, 7.422, 5.785], [3.495, 3.293, 11.376], [6.864, 1.022, 9.423], [2.465, 1.97, 15.536], [6.843, 3.628, 5.496], [3.901, 7.306, 11.686], [5.302, 7.475, 10.932], [3.655, 6.257, 14.021], [6.181, 6.108, 11.188], [8.79, 10.032, 11.25], [8.656, 5.58, 5.966], [6.224, 8.701, 11.494], [0.212, 9.227, 6.366], [1.218, 1.754, 12.681], [4.4, 2.756, 8.342], [1.726, 1.406, 14.184], [8.275, 7.118, 6.446], [8.845, 6.767, 9.343], [0.829, 8.966, 10.416], [4.267, 8.167, 5.003], [3.259, 9.254, 5.753], [3.869, 7.798, 8.121], [1.657, 8.867, 5.642], [5.261, 3.991, 5.756], [5.825, 1.109, 14.027], [8.129, 5.358, 9.576], [1.474, 6.723, 12.522], [4.216, 2.88, 5.131], [8.494, 4.458, 14.569], [5.108, 2.535, 13.951], [7.396, 5.065, 10.98], [3.801, 3.256, 9.77], [1.594, 2.156, 5.525], [10.28, 0.24, 5.878], [2.362, 7.375, 8.549], [4.876, 7.816, 9.397], [10.253, 8.385, 12.638], [8.092, 7.309, 8.066], [8.325, 1.524, 8.978], [4.643, 2.932, 12.462], [9.865, 3.294, 10.01], [3.715, 9.208, 7.324], [9.505, 3.431, 11.622], [8.365, 7.76, 10.493], [5.203, 6.975, 5.682], [8.761, 4.878, 11.909], [8.313, 3.641, 7.651], [6.966, 9.9, 9.322], [7.554, 9.156, 10.663], [0.012, 2.103, 7.676], [10.447, 6.791, 9.158], [4.516, 6.73, 7.122], [3.172, 1.799, 5.802], [5.078, 5.465, 5.057], [3.427, 1.845, 7.413], [3.008, 4.79, 11.759], [0.235, 3.09, 12.625], [3.462, 0.288, 5.246], [4.916, 3.97, 7.369], [3.917, 2.543, 15.059], [6.594, 1.245, 11.024], [9.313, 2.744, 8.544], [3.046, 6.214, 12.527], [0.502, 9.185, 7.984], [2.276, 2.732, 19.382], [4.066, 4.449, 21.254], [1.589, 2.694, 23.012], [4.398, 6.199, 23.066], [9.648, 2.692, 23.067], [1.59, 6.196, 23.013], [7.004, 6.34, 14.67], [9.08, 6.161, 17.729], [2.956, 9.696, 21.539], [6.838, 9.697, 23.011], [5.543, 7.945, 22.641], [0.292, 4.441, 22.642], [4.066, 0.947, 21.255], [1.538, 7.946, 21.054], [0.291, 7.942, 22.641], [5.382, 5.899, 19.149], [7.229, 9.287, 15.201], [0.294, 0.942, 22.642], [8.206, 9.695, 21.539], [8.055, 2.71, 19.383], [2.597, 6.304, 19.457], [9.318, 0.943, 21.254], [1.498, 0.979, 18.82], [6.788, 7.942, 21.054], [-0.002, 1.663, 17.864], [1.589, 9.694, 23.012], [9.758, 8.214, 17.991], [6.84, 6.198, 23.014], [7.81, 0.951, 17.456], [5.436, 9.605, 19.082], [6.492, 4.293, 19.025], [4.245, 8.716, 15.441], [8.05, 2.367, 15.45], [1.226, 7.983, 18.954], [1.457, 4.63, 18.941], [2.955, 6.198, 21.54], [5.541, 0.945, 22.642], [4.398, 9.695, 23.066], [6.836, 2.694, 23.011], [6.16, 7.782, 15.708], [6.836, 0.604, 15.645], [9.649, 6.193, 23.064], [1.538, 4.445, 21.056], [4.897, 7.715, 17.497], [8.205, 2.692, 21.54], [8.206, 6.193, 21.539], [4.396, 2.698, 23.067], [2.529, 0.917, 16.822], [5.467, 2.603, 18.859], [0.115, 9.839, 19.282], [9.316, 4.441, 21.255], [10.263, 4.312, 17.732], [2.956, 2.697, 21.539], [6.788, 0.944, 21.055], [9.232, 6.305, 15.673], [5.541, 4.446, 22.643], [8.907, 2.734, 17.508], [6.786, 4.447, 21.056], [7.675, 4.487, 17.402], [1.538, 0.947, 21.054], [9.317, 7.944, 21.252], [6.351, 7.667, 18.997], [7.935, 6.19, 19.454], [0.179, 6.263, 19.064], [6.444, 0.893, 18.899], [2.725, 9.754, 19.212], [4.067, 7.947, 21.253], [9.648, 9.693, 23.066], [3.977, 9.531, 17.499], [7.352, 7.406, 17.281], [2.648, 7.454, 15.323], [2.241, 8.16, 17.214], [0.501, 0.442, 12.112], [0.908, 7.836, 13.108], [9.428, 9.259, 18.822], [3.878, 6.152, 18.144], [2.739, 4.768, 17.35], [1.535, 5.691, 15.553], [1.596, 3.338, 15.807], [8.199, 5.782, 14.958], [6.277, 3.613, 14.367], [7.193, 2.398, 11.408], [8.175, 9.513, 19.342], [8.374, 2.342, 12.084], [7.572, 3.46, 14.759], [-0.057, 4.903, 14.838], [2.0, 4.602, 16.211], [5.358, 0.441, 16.959], [1.488, 8.444, 14.177], [6.72, 3.595, 10.921]]}, "run_times": ["melt and quench of 2 cells with the learned potential PET-MAD, 64 runs (162 atoms): 2,270 to 5,914 s each on 4 vCPUs (AMD EPYC, Intel Xeon).", "r²SCAN relaxation, 128 runs (162 atoms): 100 to 643 s each on 16 vCPUs (AMD EPYC, Intel Xeon).", "HSE06 single point, 4 runs (162 atoms): 391 to 588 s each on 16 vCPUs (AMD EPYC)."]}